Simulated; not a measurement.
{"formula": "TiTa2V2B6", "space_group": "Cmmm", "property": "Bader charges", "method": {"name": "r²SCAN, with Bader's analysis of the density", "program": "our DFT code", "known_error": "In our tests on over 100 crystals, our DFT code's and VASP's mean charges of an element differed by 0.01 e in the median, and by about 0.3 e at most, in perchlorates, where our DFT code's match a calculation with all the electrons."}, "notes": ["Sites are numbered by element in the order of the structure's list, and are given only where an element's atoms differ by 0.05 e or more.", "A Bader charge is not an oxidation state: in a salt it's usually smaller, and in an alloy it also counts how the atoms share the space.", "Our own script averages the atoms' charges, and gives any maximum of the density on a bond between two like atoms of a non-metal or metalloid to those atoms.", "Electrons between the atoms, as in an electride, count as an atom's unless the density has a maximum there.", "The values leave out spin–orbit coupling."], "structure": {"cell": {"a": 3.048, "b": 22, "c": 3.187}, "sites": [["Ti", "2a", 0, 0, 0], ["Ta", "4i", 0, 0.3816, 0], ["V", "4j", 0, 0.1973, 0.5], ["B", "4i", 0, 0.2724, 0], ["B", "4j", 0, 0.0828, 0.5], ["B", "4j", 0, 0.4603, 0.5]], "relaxed_in": "r²SCAN", "starting_structure": "a calculated one from the Open Quantum Materials Database"}, "values": {"mean_charges_e": {"Ti": 1.54, "Ta": 1.16, "V": 1.05, "B": -0.99}, "charges_of_unlike_sites_e": {"B1": -1.07, "B2": -1.1, "B3": -0.81}, "mean_basin_volumes_Å3": {"Ti": 8.2, "Ta": 12.7, "V": 9.3, "B": 9.1}}, "ground_state": {"method": "r²SCAN", "program": "our DFT code", "energy_above_hull_meV_per_atom": 32, "magnetic_order": "none"}, "run_times": {"this_property": ["Our DFT code, r²SCAN single point with Bader charges (11 atoms, 960 k-points): 45 s on 4 vCPUs (AMD EPYC)."]}}